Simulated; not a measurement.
{"material": "amorphous SiO₂/largely crystalline HfO₂ with an oxide layer of 75% Ce and 25% Ac", "family": "dipole layers between amorphous silica and largely crystalline hafnia", "design": {"dopant": "Ac", "codopant": "Ce", "share": 75}, "added_cations_1e14_per_cm2": {"Ac": 1.81, "Ce": 5.44}, "method": "Learned potentials made this structure. NEP89 quenched the two films, and PET-MAD relaxed them, and then, with every mass set to 25 u, melted the middle of the stack at 5000 K, held it at 3200 K for 4.5 ps, cooled it to 1400 K in 9 ps and then to 100 K, and relaxed it. r²SCAN at 500 eV (PAW, Γ point, dipole correction) then relaxed it for up to 12 steps, towards 0.12 eV/Å. Atoms tagged 0 stayed where the potentials put them, and those tagged 2 moved as one body. The undoped stacks' and crystalline oxides' values were calculated beforehand in the DFT code, with the same PAW files. A threshold shift is the vacuum step of a blank, which is the same stack with a layer of HfO₂, less this stack's.", "check_against_measurements": "This method missed its check: for six elements, differences between mean shifts were 0.32 V off, where 0.25 was allowed and predicting no change gives 0.44. That supports a large change's direction, and not its size. The other quantities are unchecked. No measured shift was compared for Ac. No measured shift was compared for Ce.", "limits": "There is no silicon channel, gate metal or fixed charge, and the layer was put at the interface by hand. The potentials have no explicit long-range electrostatics. PET-MAD's energies favour large dipoles more than r²SCAN's do, so it probably exaggerates differences between layers. The slab's free faces can set its gap. The melt's height is fixed by an assumed volume for each oxide, which the added thickness mostly repeats.", "note": "This is one small glass. Its step scatters from glass to glass by 0.6 to 1.2 V, depending on the layer, so only the mean of many is a prediction. A state's shares are as the DFT code divides it among the atoms, and another division would give other shares.", "zero_of_the_shifts": "The blank only adds HfO₂ to HfO₂, which should shift nothing, yet its vacuum step lies 0.26 ± 0.05 V from that of the stack with no layer, for an unknown cause. So the zero of these shifts is unsure by about that much, and those from the blank were mostly more negative than the measured ones.", "threshold_shift_of_all_cells_V": {"mean": -0.595, "standard_error": 0.069, "cells": 121, "mean_from_the_stack_with_no_layer": -0.328}, "r2SCAN": {"vacuum_step_hafnia_less_silica_eV": -0.637, "slab_gap_eV": 1.467, "highest_filled_state_shares": {"Si": 0.0, "O": 0.95, "Hf": 0.04, "Ce": 0.0, "Ac": 0.0}, "lowest_empty_state_shares": {"Si": 0.0, "O": 0.03, "Hf": 0.0, "Ce": 0.96, "Ac": 0.0}, "threshold_shift_V": -1.384, "largest_force_left_eV_per_angstrom": 0.102, "dopants": {"Ac": {"effective_coordination_number": 6.18, "oxygen_bond_angstrom": 2.547, "share_of_its_oxygens_on_Si": 0.62, "share_of_its_oxygens_on_Hf": 0.31}, "Ce": {"effective_coordination_number": 4.79, "oxygen_bond_angstrom": 2.234, "share_of_its_oxygens_on_Si": 0.5, "share_of_its_oxygens_on_Hf": 0.33}}, "Si_O_Si_bridges": 40, "oxygens_on_one_Si": 16, "O_O_bonds": 0}, "structure_from_the_learned_potentials": {"cell_angstrom": [10.5, 10.5, 29.0], "elements": "Si O O Si O O Si O O O O O O O O O O O Si Si O Si O O O O Si Si O O Si O O Si Si O Si O Si Si O O O O Si Si O O O O O O O Si Si O O O Si Si Si O O Si O O O Si O O O Si O Hf Hf O Hf O O O Hf O O Hf O O O O O O Hf Hf Hf O O O O Hf O Hf Hf O O Hf Hf O O Hf O Hf Hf O Hf O Hf O Hf O O O O O Hf O O Hf O O O Hf O O O O O O O O O O O Hf O Hf Ce O O O O O Ce O Ce Ce O O Ce O Ce O O O O O O Ac Ac", "tags": "11011001011100100110111101100100010001010000011110010010001101101000101011122212211221222112121122221112122112222112111122112212112121122122111211111111111111111111111", "positions_angstrom": [[2.352, 10.085, 14.333], [3.722, 6.749, 9.568], [6.627, 9.704, 5.265], [9.27, 0.254, 10.466], [8.05, 4.572, 14.141], [6.718, 4.893, 7.459], [4.509, 2.993, 8.172], [5.896, 2.902, 8.998], [7.6, 8.615, 7.557], [8.882, 8.646, 13.549], [5.933, 5.989, 11.906], [8.03, 9.891, 9.821], [5.556, 5.339, 5.122], [1.045, 4.351, 5.782], [3.863, 9.495, 9.6], [8.348, 3.036, 8.122], [1.243, 9.675, 5.396], [7.451, 4.719, 10.067], [0.943, 4.024, 12.19], [0.204, 8.68, 6.172], [3.144, 8.122, 11.76], [7.311, 8.666, 13.937], [1.678, 0.526, 13.088], [10.354, 6.114, 14.725], [4.457, 6.346, 7.241], [9.022, 0.925, 11.897], [3.139, 8.129, 10.178], [7.862, 9.688, 6.342], [9.864, 2.401, 6.085], [0.128, 3.475, 10.812], [4.021, 10.445, 8.282], [7.293, 3.114, 5.674], [2.915, 6.08, 5.148], [0.6, 2.408, 9.63], [3.371, 5.82, 8.304], [4.822, 3.277, 6.592], [7.117, 3.914, 8.702], [10.473, 9.62, 10.518], [1.555, 5.878, 6.038], [7.233, 6.163, 10.969], [3.652, 4.265, 8.721], [3.831, 10.454, 5.161], [1.917, 5.953, 7.619], [3.85, 1.557, 8.371], [6.113, 4.17, 6.12], [2.42, 1.508, 11.946], [6.913, 7.379, 9.884], [1.352, 5.516, 11.988], [7.239, 10.111, 14.685], [1.891, 1.73, 6.014], [5.171, 9.845, 7.3], [1.775, 1.546, 10.408], [8.015, 0.734, 6.83], [0.844, 2.901, 6.519], [9.575, 4.699, 14.72], [9.223, 9.119, 5.664], [2.683, 10.059, 7.446], [0.941, 3.118, 8.132], [0.204, 8.537, 9.303], [7.908, 8.394, 9.14], [2.395, 0.167, 5.959], [6.732, 7.411, 14.795], [6.236, 8.879, 12.72], [8.362, 2.306, 6.651], [1.554, 7.875, 9.8], [4.749, 7.971, 5.242], [0.517, 7.113, 5.781], [4.431, 6.442, 5.627], [9.365, 7.635, 9.358], [0.293, 8.938, 7.779], [9.872, 1.356, 9.416], [5.069, 9.499, 5.701], [6.417, 2.417, 12.225], [6.571, 2.151, 19.627], [9.363, 0.664, 18.264], [3.835, 9.242, 22.059], [4.953, 7.494, 22.348], [6.318, 0.491, 23.82], [5.2, 7.532, 20.222], [3.834, 5.748, 22.059], [4.95, 0.493, 22.345], [10.468, 5.9, 18.18], [8.62, 6.236, 11.771], [7.616, 9.237, 23.448], [3.835, 2.245, 22.057], [10.438, 7.461, 20.224], [9.086, 5.74, 22.06], [6.362, 2.237, 21.862], [8.76, 0.487, 23.87], [9.447, 4.03, 16.202], [9.032, 7.437, 18.638], [2.368, 9.241, 23.452], [1.331, 5.751, 19.765], [3.511, 3.995, 23.872], [5.268, 5.78, 18.406], [5.245, 3.952, 20.224], [8.76, 3.986, 23.869], [4.95, 3.996, 22.345], [8.765, 7.489, 23.876], [7.613, 2.236, 23.446], [6.278, 6.708, 16.64], [3.119, 6.466, 14.204], [2.532, 4.011, 20.069], [2.365, 2.243, 23.448], [3.892, 7.532, 18.602], [1.069, 3.994, 23.821], [9.087, 9.237, 22.059], [1.22, 9.185, 19.662], [6.011, 4.798, 16.051], [10.204, 7.489, 22.351], [10.2, 3.988, 22.346], [1.116, 9.232, 21.868], [7.615, 5.738, 23.448], [10.468, 0.515, 20.139], [6.402, 9.234, 19.685], [3.517, 7.496, 23.878], [1.413, 2.24, 19.726], [7.764, 7.428, 20.159], [5.311, 2.472, 18.074], [5.362, 0.544, 20.245], [6.364, 9.235, 21.864], [6.323, 7.489, 23.822], [3.958, 4.04, 18.627], [2.714, 5.715, 18.136], [6.319, 3.992, 23.82], [2.365, 5.744, 23.451], [2.399, 0.418, 19.51], [1.112, 2.237, 21.864], [7.784, 3.936, 19.84], [9.282, 4.044, 18.339], [6.363, 5.739, 21.863], [5.363, 1.743, 15.139], [1.113, 5.737, 21.866], [10.473, 4.074, 20.12], [0.027, 2.333, 18.268], [3.511, 0.495, 23.87], [9.084, 2.236, 22.056], [10.101, 9.17, 18.302], [1.074, 7.488, 23.827], [1.069, 0.493, 23.821], [7.996, 2.343, 17.916], [6.685, 5.658, 19.836], [7.717, 0.301, 19.388], [10.201, 0.488, 22.346], [9.461, 0.293, 14.297], [8.208, 1.999, 14.235], [7.902, 5.735, 18.019], [4.413, 7.345, 16.583], [4.879, 9.361, 18.345], [3.954, 1.104, 11.938], [8.137, 3.269, 12.315], [7.264, 8.233, 17.809], [5.518, 0.643, 13.364], [6.942, 3.017, 15.863], [1.205, 8.918, 14.453], [2.707, 2.519, 18.048], [4.608, 7.261, 13.181], [3.858, 9.559, 14.02], [3.589, 0.533, 17.593], [10.351, 3.816, 13.451], [2.163, 3.018, 12.483], [2.462, 0.384, 15.756], [2.441, 7.491, 20.066], [9.556, 0.387, 16.279], [2.317, 8.773, 17.897], [0.175, 7.416, 12.473], [1.781, 7.038, 16.015]]}, "structure_after_r2SCAN": {"cell_angstrom": [10.5, 10.5, 29.0], "elements": "Si O O Si O O Si O O O O O O O O O O O Si Si O Si O O O O Si Si O O Si O O Si Si O Si O Si Si O O O O Si Si O O O O O O O Si Si O O O Si Si Si O O Si O O O Si O O O Si O Hf Hf O Hf O O O Hf O O Hf O O O O O O Hf Hf Hf O O O O Hf O Hf Hf O O Hf Hf O O Hf O Hf Hf O Hf O Hf O Hf O O O O O Hf O O Hf O O O Hf O O O O O O O O O O O Hf O Hf Ce O O O O O Ce O Ce Ce O O Ce O Ce O O O O O O Ac Ac", "tags": "11011001011100100110111101100100010001010000011110010010001101101000101011122212211221222112121122221112122112222112111122112212112121122122111211111111111111111111111", "positions_angstrom": [[2.415, 10.291, 14.198], [3.72, 6.76, 9.559], [6.627, 9.704, 5.265], [9.25, 0.309, 10.385], [8.192, 4.745, 14.094], [6.718, 4.893, 7.459], [4.509, 2.993, 8.172], [5.901, 2.894, 8.996], [7.6, 8.615, 7.557], [9.03, 8.89, 13.048], [5.976, 6.077, 11.922], [8.017, 9.924, 9.782], [5.556, 5.339, 5.122], [1.045, 4.351, 5.782], [3.912, 9.513, 9.601], [8.348, 3.036, 8.122], [1.243, 9.675, 5.396], [7.405, 4.721, 10.063], [1.021, 4.13, 11.955], [0.204, 8.68, 6.172], [3.248, 8.162, 11.764], [7.512, 8.828, 13.591], [1.754, 0.645, 12.897], [10.442, 6.343, 14.555], [4.457, 6.346, 7.241], [8.943, 1.106, 11.738], [3.199, 8.152, 10.184], [7.862, 9.688, 6.342], [9.864, 2.401, 6.085], [0.094, 3.444, 10.73], [4.021, 10.445, 8.282], [7.293, 3.114, 5.674], [2.915, 6.08, 5.148], [0.59, 2.388, 9.566], [3.371, 5.82, 8.304], [4.822, 3.277, 6.592], [7.117, 3.914, 8.702], [10.482, 9.713, 10.502], [1.555, 5.878, 6.038], [7.259, 6.186, 10.957], [3.652, 4.265, 8.721], [3.831, 10.454, 5.161], [1.917, 5.953, 7.619], [3.85, 1.557, 8.371], [6.113, 4.17, 6.12], [2.513, 1.623, 11.784], [6.953, 7.389, 9.874], [1.444, 5.57, 11.549], [7.442, 10.246, 14.398], [1.891, 1.73, 6.014], [5.171, 9.845, 7.3], [1.807, 1.565, 10.292], [8.015, 0.734, 6.83], [0.844, 2.901, 6.519], [9.759, 4.889, 14.543], [9.223, 9.119, 5.664], [2.683, 10.059, 7.446], [0.941, 3.118, 8.132], [0.233, 8.607, 9.315], [7.939, 8.413, 9.134], [2.395, 0.167, 5.959], [7.141, 7.518, 14.462], [6.272, 9.022, 12.543], [8.362, 2.306, 6.651], [1.6, 7.99, 9.819], [4.749, 7.971, 5.242], [0.517, 7.113, 5.781], [4.431, 6.442, 5.627], [9.403, 7.689, 9.403], [0.293, 8.938, 7.779], [9.885, 1.337, 9.288], [5.069, 9.499, 5.701], [6.432, 2.685, 12.566], [7.026, 2.404, 19.323], [9.806, 0.897, 17.963], [4.334, 9.512, 21.694], [5.452, 7.764, 21.983], [6.817, 0.761, 23.455], [5.658, 7.822, 19.848], [4.333, 6.017, 21.694], [5.449, 0.762, 21.98], [10.897, 6.146, 17.841], [8.665, 6.1, 11.721], [8.115, 9.506, 23.084], [4.334, 2.514, 21.692], [10.917, 7.713, 19.856], [9.585, 6.01, 21.695], [6.861, 2.506, 21.497], [9.259, 0.756, 23.506], [9.803, 4.176, 15.978], [9.46, 7.691, 18.303], [2.866, 9.511, 23.088], [1.81, 6.016, 19.422], [4.01, 4.264, 23.507], [5.694, 6.094, 18.086], [5.718, 4.22, 19.845], [9.259, 4.255, 23.504], [5.449, 4.265, 21.98], [9.264, 7.758, 23.512], [8.112, 2.506, 23.081], [6.722, 6.852, 16.31], [3.063, 6.53, 13.985], [3.025, 4.278, 19.694], [2.864, 2.513, 23.083], [4.353, 7.835, 18.192], [1.568, 4.263, 23.456], [9.586, 9.506, 21.694], [1.701, 9.452, 19.289], [6.202, 4.886, 15.886], [10.703, 7.758, 21.986], [10.699, 4.258, 21.981], [1.615, 9.501, 21.503], [8.114, 6.007, 23.084], [10.965, 0.761, 19.79], [6.825, 9.502, 19.315], [4.016, 7.765, 23.514], [1.907, 2.496, 19.342], [8.23, 7.689, 19.82], [5.782, 2.717, 17.749], [5.825, 0.808, 19.889], [6.862, 9.504, 21.499], [6.822, 7.758, 23.457], [4.426, 4.328, 18.236], [3.153, 5.986, 17.774], [6.818, 4.261, 23.455], [2.864, 6.013, 23.086], [2.861, 0.685, 19.054], [1.611, 2.506, 21.499], [8.253, 4.214, 19.543], [9.719, 4.269, 18.058], [6.862, 6.008, 21.498], [5.466, 1.595, 15.244], [1.612, 6.007, 21.501], [10.97, 4.332, 19.77], [0.472, 2.568, 17.931], [4.01, 0.764, 23.505], [9.584, 2.505, 21.691], [10.546, 9.402, 17.96], [1.572, 7.757, 23.462], [1.568, 0.763, 23.456], [8.413, 2.577, 17.652], [7.135, 5.929, 19.49], [8.186, 0.53, 19.083], [10.7, 0.757, 21.981], [9.65, 0.438, 14.019], [8.504, 2.211, 14.142], [8.333, 5.959, 17.671], [4.884, 7.552, 16.13], [5.308, 9.653, 17.958], [4.051, 1.23, 11.79], [8.204, 3.512, 12.246], [7.665, 8.432, 17.452], [5.574, 0.718, 13.261], [7.157, 3.09, 15.712], [1.27, 9.139, 14.338], [3.184, 2.815, 17.65], [4.714, 7.355, 13.253], [3.923, 9.726, 13.951], [4.046, 0.849, 17.076], [10.472, 4.044, 13.251], [2.243, 3.136, 12.297], [2.523, 0.741, 15.503], [2.93, 7.766, 19.687], [9.738, 0.537, 16.01], [2.741, 9.002, 17.502], [0.46, 7.488, 12.379], [1.907, 7.216, 15.904]]}, "run_times": ["melt and quench of 2 cells with the learned potential PET-MAD, 64 runs (167 atoms): 2,176 to 5,663 s each on 4 vCPUs (AMD EPYC, Intel Xeon).", "r²SCAN relaxation, 126 runs (167 atoms): 623 to 8,731 s each on 16 vCPUs (AMD EPYC, Intel Xeon).", "HSE06 single point, 4 runs (167 atoms): 1,169 to 1,828 s each on 16 vCPUs (AMD EPYC, Intel Xeon).", "r²SCAN relaxation, with no result as it passed its time limit: 21,604 s on 16 vCPUs (Intel Xeon)."]}